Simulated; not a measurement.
{"formula": "Sc3HfRu4", "space_group": "R-3m", "property": "Bader charges", "method": {"name": "r²SCAN, with Bader's analysis of the density", "program": "our DFT code", "known_error": "In our tests on over 100 crystals, our DFT code's and VASP's mean charges of an element differed by 0.01 e in the median, and by about 0.3 e at most, in perchlorates, where our DFT code's match a calculation with all the electrons."}, "notes": ["Sites are numbered by element in the order of the structure's list, and are given only where an element's atoms differ by 0.05 e or more.", "A Bader charge is not an oxidation state: in a salt it's usually smaller, and in an alloy it also counts how the atoms share the space.", "Our own script averages the atoms' charges, and gives any maximum of the density on a bond between two like atoms of a non-metal or metalloid to those atoms.", "Electrons between the atoms, as in an electride, count as an atom's unless the density has a maximum there.", "The values leave out spin–orbit coupling."], "values": {"mean_charges_e": {"Sc": 1.5, "Hf": 1.47, "Ru": -1.49}, "charges_of_unlike_sites_e": {"Ru1": -1.45, "Ru2": -1.53}, "mean_basin_volumes_Å3": {"Sc": 9.9, "Hf": 13.2, "Ru": 22.0}}, "structure": {"cell": {"a": 4.528, "c": 22.141}, "sites": [["Sc", "3a", 0, 0, 0], ["Sc", "6c", 0, 0, 0.2513], ["Hf", "3b", 0, 0, 0.5], ["Ru", "6c", 0, 0, 0.1261], ["Ru", "6c", 0, 0, 0.3763]], "relaxed_in": "r²SCAN", "starting_structure": "a calculated one from the Alexandria database"}, "ground_state": {"method": "r²SCAN", "program": "our DFT code", "energy_above_hull_meV_per_atom": 0, "magnetic_order": "none"}, "run_times": {"this_property": ["Our DFT code, r²SCAN single point with Bader charges (8 atoms, 864 k-points): 25 s on 4 vCPUs (AMD EPYC)."]}}